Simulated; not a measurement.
{"formula": "Ba2BiSbO6", "space_group": "R-3", "property": "refractive index and optical absorption", "method": {"name": "r²SCAN by independent particles, moved to HSE06's gap, without excitons, local fields, phonons or spin–orbit coupling", "program": "dft", "known_error": "In our tests on 54 crystals with direct gaps over 1.2 eV, it missed the refractive index measured below the gap by 3% on average, while Abbe numbers were about a quarter too high, and absorption near the edge was often only half the measured."}, "notes": ["The onsets share the error of HSE06's gap. In our tests on 56 compounds of Tl, Pb or Bi, HSE06 without spin–orbit coupling missed the measured gap by 0.5 eV on average, and was usually too wide.", "Coordinates of k are in the reciprocal axes of the conventional cell.", "The remaining notes are on the crystal's structure and ground state.", "With spin–orbit coupling a gap in r²SCAN is usually too narrow, so it needn't be nearer the real one than the gap without."], "caution": "Some of these results are doubtful; see the notes after them.", "structure": {"cell": {"a": 6.08, "c": 14.73}, "sites": [["Ba", "6c", 0, 0, 0.251], ["Bi", "3a", 0, 0, 0], ["Sb", "3b", 0, 0, 0.5], ["O", "18f", 0.027, 0.4679, 0.2448]], "relaxed_in": "r²SCAN", "starting_structure": "a measured one from the Crystallography Open Database"}, "values": {"refractive_index_at_long_wavelengths": 2.15, "electronic_permittivity": 4.63, "refractive_index_at_589_nm": 2.23, "refractive_index_at_589_nm_by_polarisation": {"across c": 2.24, "along c": 2.21}, "birefringence_at_long_wavelengths": 0.026, "birefringence_at_589_nm": 0.029, "abbe_number": 19, "onset_of_direct_absorption_at_1_per_μm_eV": 3.98, "onset_above_band_gap_eV": 1.11, "onset_of_direct_absorption_at_10_per_μm_eV": 3.99, "direct_absorption_at_589_nm_per_μm": 0, "efficiency_of_an_ideal_solar_cell_0.5_μm_thick_by_direct_absorption_percent": 0.0}, "ground_state": {"method": "r²SCAN", "program": "dft", "energy_above_hull_meV_per_atom": 0, "magnetic_order": "none"}, "notes_on_the_results": {"notes": ["Every transition is moved up by 0.66 eV, which makes the least direct gap 3.98 eV, as in HSE06. The band gap in HSE06 is 2.87 eV, and without phonons nothing is absorbed between the two.", "The transition across r²SCAN's least direct gap, at a point near k = (0.47, 0.06, 0.43), is allowed: its Kane energy 2|p|²/m is 2.57 eV, as a mean over polarisations (3.4 across c and 0.85 along c).", "Up to 11 eV, the mean ε₂, smoothed, has peaks of 4.5 at 4.3 eV, 5.6 at 5.9 eV, 4.3 at 7.6 eV and 5.8 at 9.4 eV.", "Sunlight (AM1.5G) offers 2.6 mA/cm² above the band gap of 2.87 eV, of which a film 500 nm thick on a mirror, with no reflection at its front, absorbs 0.0 by direct transitions. With only the radiative loss of a perfect absorber with that gap, a film's efficiency would be 0.0%. With so indirect a gap a real film also absorbs with a phonon's help, as silicon does, and could be far more efficient.", "Spin–orbit coupling, which is left out, narrows the least direct gap by 0.28 eV, and may move the onsets by as much.", "The remaining notes are on the crystal's structure and ground state.", "Without spin–orbit coupling, a wide gap in r²SCAN of an oxide of Bi is typically within about 10% of the measured edge of absorption."]}, "run_times": {"this_property": ["HSE06 single point with band energies (10 atoms, 4×4×4 k-mesh, bands at 2 k-points): 12 s on 16 vCPUs (AMD EPYC).", "r²SCAN single point with independent-particle optics, 2 runs (10 atoms, 5×5×5 k-mesh): 6 s (1 k-point for the optics, 27 empty bands) and 3.5 min (43 empty bands) on 4 vCPUs (AMD EPYC 9R45).", "Together these used 17 vCPU-minutes."]}}